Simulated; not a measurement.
{"formula": "Ag2In2GeSe6", "space_group": "Cc", "property": "relaxed structure and ground state", "method": {"name": "r²SCAN", "program": "VASP 6.6.1", "in_general": "The crystal is relaxed with density functional theory in VASP, a plane-wave PAW code, using r²SCAN, a meta-GGA functional, with spin. DFT starts from a learned potential's guess (PET-MAD or PET-OMat) where that lies near the starting structure, and from the starting structure too where the guess goes far. A few collinear magnetic orders are tried wherever a moment survives, and the relaxation keeps the starting symmetry unless such an order lowers it. All this is at 0 K, for perfectly ordered crystals, without zero-point energy, spin–orbit coupling, a Hubbard U or long-range dispersion forces. VASP gives the energies, forces and stresses, and our own optimiser moves the atoms and the cell, with the stress corrected for the finite cutoff."}, "values": {"volume_Å3_per_atom": 26.88, "density_g_per_cm3": 5.57, "formation_energy_eV_per_atom": -0.471, "cohesive_energy_eV_per_atom": 3.16, "band_gap_eV": 0.85, "least_direct_gap_eV": 0.85, "magnetic_order": "none"}, "structure": {"cell": {"a": 12.887, "b": 7.596, "c": 12.815, "beta": 109.43}, "sites": [["Ag", "4a", 0, 0.092, 0], ["Ag", "4a", 0.202, 0.2918, 0.6601], ["In", "4a", 0.0194, 0.4066, 0.3072], ["In", "4a", 0.3411, 0.0636, 0.0053], ["Ge", "4a", 0.273, 0.2327, 0.2483], ["Se", "4a", 0.0117, 0.2598, 0.4901], ["Se", "4a", 0.1978, 0.0128, 0.8057], ["Se", "4a", 0.1984, 0.2607, 0.0561], ["Se", "4a", 0.2245, 0.4834, 0.3298], ["Se", "4a", 0.393, 0.2303, 0.6192], ["Se", "4a", 0.4645, 0.2437, 0.2971]], "relaxed_in": "r²SCAN", "starting_structure": "a measured one from the Crystallography Open Database", "before_relaxation": {"space_group": "Cc", "cell": {"a": 12.692, "b": 7.492, "c": 12.644, "beta": 109.5}, "sites": [["Ag", "4a", 0, 0.089, 0], ["Ag", "4a", 0.2027, 0.2947, 0.6597], ["In", "4a", 0.0205, 0.408, 0.3071], ["In", "4a", 0.3399, 0.0632, 0.0055], ["Ge", "4a", 0.2725, 0.2355, 0.2483], ["Se", "4a", 0.0091, 0.2639, 0.4894], ["Se", "4a", 0.1941, 0.0089, 0.8058], ["Se", "4a", 0.1966, 0.2661, 0.0553], ["Se", "4a", 0.2254, 0.4864, 0.3328], ["Se", "4a", 0.3925, 0.23, 0.62], ["Se", "4a", 0.4647, 0.2465, 0.294]]}}, "measured": ["Measured at an unlisted temperature: a = 12.692 Å, b = 7.492 Å, c = 12.644 Å and β = 109.50° (Krykhovets et al., Journal of Alloys and Compounds, 1999; COD 1509808). The relaxed volume is 4.4% larger. In the measured cell, the relaxed fractional coordinates put every atom within 0.05 Å of its measured place."], "notes_on_the_results": {"notes": ["Relaxed Ag₂In₂GeSe₆: space group Cc, 22 atoms in the primitive cell, 26.88 Å³ per atom, 5.57 g/cm³", "Neighbours: Ag1 has 5 Se (4 at 2.68 to 2.78 and 1 at 3.54 Å) [distorted AgSe₅ trigonal bipyramid; 1 more Se at 3.98 Å]. Ag2 has 4 Se at 2.69 to 2.83 Å [AgSe₄, with angles of 88 to 122°]. In1 and In2 have 4 Se at 2.62 to 2.65 Å [InSe₄, with angles of 90 to 119°]. Ge has 4 Se (1 at 2.33, 2 at 2.34 and 1 at 2.35 Å) [GeSe₄ tetrahedron, angles 105 to 117°]. Se1 and Se5 have 2 In at 2.63 to 2.64 Å and 2 Ag at 2.68 to 2.73 Å. Se2, Se3 and Se6 have 1 Ge at 2.33 to 2.34 Å, 1 In at 2.62 to 2.65 Å and 1 Ag at 2.73 to 2.83 Å. Se4 has 1 Ge at 2.35 Å, 1 In at 2.63 Å and 2 Ag at 2.70 and 3.54 Å. The shortest In–Ge distance is 3.73 Å, Ag–Ge 3.80 Å, In–In 3.96 Å and Ag–Ag 3.99 Å.", "Formation energy: −0.471 eV per atom, from fcc Ag (space group Fm-3m), tetragonal In (space group I4/mmm), Ge (space group Fd-3m) and trigonal Se (space group P3_121).", "Magnetism: no moments survive from a start with parallel spins.", "Band gap (r²SCAN): 0.85 eV, direct, at Γ."]}, "run_times": {"this_calculation": ["The learned potential PET-MAD, first guess at the structure, which DFT may not use (22 atoms): 12 s on 4 vCPUs (Intel Xeon).", "VASP, r²SCAN single point, 2 runs (22 atoms): 7.0 min (15 k-points, spin-polarised, light settings) and 9.0 min (32 k-points) on 16 vCPUs (AMD EPYC).", "The learned potential PET-OMat, finite-difference Hessian to precondition DFT's relaxation (22 atoms): 12 s on 4 vCPUs (Intel Xeon).", "VASP, r²SCAN relaxation (22 atoms, 18 k-points, 5 steps): 25 min on 16 vCPUs (AMD EPYC).", "VASP, r²SCAN single point with band energies (22 atoms, 32 k-points, bands at 91 k-points): 54 min on 16 vCPUs (AMD EPYC).", "Together these used 25 vCPU-hours."]}}